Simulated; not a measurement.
{"formula": "Li2BaBe4O6", "space_group": "P4/ncc", "property": "refractive index and optical absorption", "method": {"name": "r²SCAN by independent particles, moved to HSE06's gap, without excitons, local fields, phonons or spin–orbit coupling", "program": "dft", "known_error": "In our tests on 54 crystals with direct gaps over 1.2 eV, it missed the refractive index measured below the gap by 3% on average, while Abbe numbers were about a quarter too high, and absorption near the edge was often only half the measured."}, "notes": ["The onsets rest on HSE06's gap, which is too narrow in such oxides, and leave out excitons, which lower a real edge and so take back some of that error: little of it in MgO, and more than all of it in cubic Li₂O.", "Coordinates of k are in the reciprocal axes of the conventional cell.", "The remaining notes are on the crystal's structure and ground state.", "The gap in r²SCAN is typically 20 to 30% too narrow, by our tests."], "structure": {"origin_choice": 2, "cell": {"a": 7.265, "c": 8.869}, "sites": [["Li", "8f", 0.1351, 0.8649, 0.25], ["Ba", "4c", 0.25, 0.25, 0.1739], ["Be", "16g", 0.0336, 0.6205, 0.0773], ["O", "8f", 0.5972, 0.4028, 0.25], ["O", "16g", 0.0057, 0.6595, 0.546]], "relaxed_in": "r²SCAN", "starting_structure": "a calculated one from the Open Quantum Materials Database"}, "values": {"refractive_index_at_long_wavelengths": 1.74, "electronic_permittivity": 3.03, "refractive_index_at_589_nm": 1.76, "refractive_index_at_589_nm_by_polarisation": {"across c": 1.76, "along c": 1.75}, "birefringence_at_long_wavelengths": 0.011, "birefringence_at_589_nm": 0.011, "abbe_number": 68, "onset_of_direct_absorption_at_1_per_μm_eV": 7.12, "onset_above_band_gap_eV": 0.22, "onset_of_direct_absorption_at_10_per_μm_eV": 8.02, "direct_absorption_at_589_nm_per_μm": 0, "efficiency_of_an_ideal_solar_cell_0.5_μm_thick_by_direct_absorption_percent": 0.0}, "ground_state": {"method": "r²SCAN", "program": "dft", "energy_above_hull_meV_per_atom": 0, "magnetic_order": "none"}, "notes_on_the_results": {"notes": ["Every transition is moved up by 1.07 eV, which makes the least direct gap 7.02 eV, as in HSE06. The band gap in HSE06 is 6.90 eV, and without phonons nothing is absorbed between the two.", "The transition across r²SCAN's least direct gap, at a point near k = (0, 0, 0.4), is weak: its Kane energy 2|p|²/m is 0.06 eV, as a mean over polarisations (0.08 across c and 0.01 along c). Several states lie at each end, and the Kane energy is summed over those at one end. The first transition at that point whose mean Kane energy is 1 eV or more lies 1.50 eV higher.", "Some polarisation reaches 1 per μm at 7.10 eV, and at 7.30 eV all of them do, a spread of 0.20 eV. By axis, it is first reached at 7.10 eV across c and 7.30 eV along c.", "Up to 14 eV, the mean ε₂, smoothed by 0.1 eV, has peaks of 4.3 at 9.4 eV and 3.2 at 12.4 eV."]}, "run_times": {"this_property": ["HSE06 single point with band energies (52 atoms, 3×3×3 k-mesh, bands at 8 k-points): 45 s on 16 vCPUs (AMD EPYC).", "r²SCAN single point with independent-particle optics (52 atoms, 36 k-points, 18-point k-mesh for the optics, 266 bands, k·p interpolation between the k-points): 2.3 min on 4 vCPUs (Intel Xeon).", "r²SCAN single point with independent-particle optics (52 atoms, 36 k-points, 1 k-point for the optics, 108 empty bands): 50 s on 4 vCPUs (Intel Xeon).", "Together these used 24 vCPU-minutes."]}}